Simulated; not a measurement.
{"formula": "Ba4MgCd", "space_group": "P4/mmm", "property": "plasma frequency and Fermi velocity", "method": {"name": "r²SCAN", "program": "The DFT code and BoltzTraP2 26.3.1", "known_error": "In our tests on 28 metals, its plasma frequencies missed the measured ones by 13% in the median and were mostly too high, most of all in the magnets Fe and FeSn, at 1.7 and 2.6 times the measured."}, "notes": ["BoltzTraP2 interpolated the bands from 264 irreducible k-points. The sums over the Fermi surface are at 300 K, without spin–orbit coupling. The plasma frequency is Drude's, unscreened. All electrons are taken to have one mean free path λ, which isn't calculated. Correlations that make electrons heavier are left out.", "These are the figures of the magnetic order that is given, and can change much with that order."], "values": {"plasma_frequency_eV": 2.58, "rms_fermi_velocity_1e5_m_per_s": 3.95, "resistivity_times_mean_free_path_1e-16_ohm_m2": 30.3, "lowest_plasma_frequency_eV": 1.03, "highest_plasma_frequency_eV": 3.08, "resistivity_times_mean_free_path_along_best_axis_1e-16_ohm_m2": 21.8, "resistivity_times_mean_free_path_along_worst_axis_1e-16_ohm_m2": 140}, "structure": {"cell": {"a": 4.34, "c": 15.668}, "sites": [["Ba", "2g", 0, 0, 0.373], ["Ba", "2h", 0.5, 0.5, 0.1371], ["Mg", "1a", 0, 0, 0], ["Cd", "1d", 0.5, 0.5, 0.5]], "relaxed_in": "r²SCAN", "starting_structure": "a calculated one from the Open Quantum Materials Database"}, "ground_state": {"method": "r²SCAN", "program": "dft", "energy_above_hull_meV_per_atom": null, "magnetic_order": "antiferromagnetic"}, "notes_on_the_results": {"notes": ["The plasma frequency is 3.08 eV in the ab plane and 1.03 along c, with a root mean square of 2.58. On their own k-mesh, these sums have 0.81 states per eV and atom at the Fermi level.", "The resistivity times λ is 21.8 × 10⁻¹⁶ Ω m² in the ab plane and 140 along c, with a harmonic mean of 30.3.", "The remaining notes are on the crystal's structure and ground state.", "The spin density's absolute value adds up to 1.65 μB per formula unit, and the moments within atomic spheres, without their signs, to 0.15. Before it's relaxed, this state lies 4.5 meV per atom below the one without spin, and 4.6 on a finer k-mesh. DFT often gives a metal weak moments that the real one lacks, so this one's may not be real.", "The energy above the hull has no value, since the competing phases weren't searched for spins that no one atom holds, which could lower them too."]}, "run_times": {"this_property": ["r²SCAN single point with band energies, 2 runs (12 atoms, 144 k-points, spin-polarised): 4.5 min (bands at 25 k-points) and 6.7 min (bands at 63 k-points) on 4 vCPUs (Intel Xeon).", "r²SCAN single point with band energies, 3 runs (12 atoms, 144 k-points, spin-polarised): from 2.0 min (bands at 320 k-points) to 2.3 min (bands at 264 k-points) on 16 vCPUs (Intel Xeon), summing to 6.5 min.", "BoltzTraP2, band interpolation and Boltzmann transport, 3 runs (12 atoms, 22 bands): from 4 s (25 irreducible k-points) to 8 s (264 irreducible k-points) on 4 vCPUs, summing to 17 s.", "Together these used 2.5 vCPU-hours."]}}